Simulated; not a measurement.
{"formula": "Cs3MgMn2Cl9", "space_group": "R3m", "property": "relaxed structure and formation energy", "method": {"name": "r²SCAN+U+rVV10 (U = 1.7 eV on Mn)", "program": "dft", "known_error": "On oxides and halides with a U in our tests, it missed measured formation enthalpies by 0.03 eV per atom and volumes by 2% on average. Its competing phases and elements may have used any of our builds. Put on one zero, their energies agreed within 0.13 meV per atom in nine of ten, but about one magnetic run in fifty ended in another state."}, "notes": ["A learned potential took the relaxation's first steps, and DFT finished it. No distortion of lower symmetry was looked for, except any that an order of spins or orbitals brings, so the crystal may be unstable against one.", "The hull is built from a list of measured and predicted phases of these elements, in the same method. Most of those were relaxed by a learned potential and then loosely by DFT, which in a few left the potential's cell as it was.", "The energies of the metals with a U, and of O₂, F₂ and Cl₂, each have a shift that is fitted to measured formation enthalpies.", "A label such as Cs1 counts that element's sites, in the structure's order.", "The formation energy is relative to bcc Cs, hcp Mg, Mn's fitted energy and Cl₂'s fitted energy.", "Our list of phases has no other structure of this formula, so none was compared.", "Its gap is called direct or indirect in the zone of the magnetic cell, which is twice as large as the crystal's primitive cell and folds its bands.", "In our tests on five chlorides and bromides, the gap in r²SCAN with a U was up to 1.5 eV too narrow.", "r²SCAN+U+rVV10 can choose the wrong magnetic order, or give one to a crystal that really has none."], "values": {"formation_energy_eV_per_atom": -2.081, "energy_above_hull_meV_per_atom": 2, "band_gap_eV": 4.49, "gap_is_direct": false, "least_direct_gap_eV": 4.5, "density_g_per_cm3": 3.47, "volume_Å3_per_atom": 27.17, "magnetic_order": "antiferromagnetic", "kind_of_order_is_decided_in_this_method": true, "net_moment_μB_per_formula_unit": 0.0, "dimensions_of_bonding": 3, "is_polar": true, "nearest_neighbours_Å": {"Mg–Cl": 2.49, "Mn–Cl": 2.51, "Cs–Cl": 3.61}, "neighbours": {"Cs1, Cs2 and Cs3": "12 Cl at 3.61 to 3.73 Å", "Mg": "6 Cl (3 at 2.49 and 3 at 2.52 Å) [MgCl₆ octahedron, angles 86 to 92°]", "Mn1 and Mn2": "6 Cl at 2.51 to 2.56 Å [MnCl₆ octahedron, angles 85 to 94°]", "Cl1": "2 Mn at 2.53 and 2.56 Å (76° apart) and 4 Cs (2 at 3.61, 1 at 3.67 and 1 at 3.69 Å)", "Cl2 and Cl3": "1 Mg at 2.49 to 2.52 Å, 1 Mn at 2.51 to 2.53 Å and 4 Cs at 3.61 to 3.73 Å"}, "shortest_distances_of_other_pairs_Å": {"Mn–Mn": 3.13, "Mg–Mn": 3.14}, "lowest_mixture_of_other_formulas": [{"formula": "CsMnCl3", "space_group": "R-3m", "share_of_atoms": 0.667, "formation_energy_eV_per_atom": -1.982, "structure_is_from": "the Materials Project"}, {"formula": "CsMgCl3", "space_group": "P6_3/mmc", "share_of_atoms": 0.333, "formation_energy_eV_per_atom": -2.285, "structure_is_from": "the Materials Project"}], "energy_above_that_mixture_meV_per_atom": 2}, "structure": {"cell": {"a": 7.218, "c": 27.1}, "sites": [["Cs", "3a", 0, 0, 0], ["Cs", "3a", 0, 0, 0.2197], ["Cs", "3a", 0, 0, 0.4387], ["Mg", "3a", 0, 0, 0.6043], ["Mn", "3a", 0, 0, 0.7201], ["Mn", "3a", 0, 0, 0.8356], ["Cl", "9b", 0.1602, 0.8398, 0.777], ["Cl", "9b", 0.1652, 0.8348, 0.5532], ["Cl", "9b", 0.1751, 0.8249, 0.3284]], "relaxed_in": "r²SCAN+U+rVV10 (U = 1.7 eV on Mn)", "before_relaxation": {"source": "a calculated one, made by putting other elements into a structure from the Materials Project or the Crystallography Open Database and relaxing it with the learned potential PET-OMat", "space_group": "R3m", "cell": {"a": 7.404, "c": 27.554}, "sites": [["Cs", "3a", 0, 0, 0], ["Cs", "3a", 0, 0, 0.2185], ["Cs", "3a", 0, 0, 0.4385], ["Mg", "3a", 0, 0, 0.6039], ["Mn", "3a", 0, 0, 0.7194], ["Mn", "3a", 0, 0, 0.8363], ["Cl", "9b", 0.1544, 0.8456, 0.7772], ["Cl", "9b", 0.1663, 0.8337, 0.5533], ["Cl", "9b", 0.1791, 0.8209, 0.3284]]}}, "notes_on_the_results": {"notes": ["Through its 6 Cl, Mg shares a face with 1 Mn, and corners with 3 Mn. Through its 6 Cl, Mn1 shares faces with 1 Mg and 1 Mn. Through its 6 Cl, Mn2 shares a face with 1 Mn, and corners with 3 Mg. That count leaves out Cs.", "Occupations of the d shells' natural orbitals, out of 1 for each spin, with U = 1.7 eV on Mn: Mn1, majority 1.00 × 3, 0.99 × 2 and minority 0.10 × 2, 0.03 × 3; Mn2, majority 1.00 × 3, 0.99 × 2 and minority 0.09 × 2, 0.03 × 3."]}, "run_times": {"relaxation_and_ground_state": ["r²SCAN+U+rVV10 single point, 5 runs (15 atoms, spin-polarised): from 16 s (25 k-points, light settings) to 26 s (36 k-points, light settings) on 4 vCPUs (Intel Xeon), summing to 1.9 min.", "r²SCAN+U+rVV10 single point, 10 runs (spin-polarised): from 6 s (30 atoms, 16 k-points, light settings) to 29 s (15 atoms, 108 k-points) on 16 vCPUs, summing to 2.8 min.", "r²SCAN+U+rVV10 relaxation, 3 runs (spin-polarised): from 14 s (15 atoms, 25 k-points, 4 steps) to 18 s (30 atoms, 15 k-points, 3 steps) on 16 vCPUs, summing to 50 s.", "r²SCAN+U+rVV10 single point with band energies, 2 runs (30 atoms, 64 k-points, spin-polarised): 64 s (bands at 50 k-points) and 84 s (bands at 10 k-points) on 16 vCPUs.", "Together these used 1.8 vCPU-hours."]}}